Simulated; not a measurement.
{"formula": "Si2(CN2)N2", "space_group": "Aea2", "property": "refractive index and optical absorption", "method": {"name": "r²SCAN by independent particles, moved to HSE06's gap, without excitons, local fields, phonons or spin–orbit coupling", "program": "dft", "known_error": "In our tests on 54 crystals with direct gaps over 1.2 eV, it missed the refractive index measured below the gap by 3% on average, while Abbe numbers were about a quarter too high, and absorption near the edge was often only half the measured."}, "notes": ["Local fields, which are strong in a molecule or a molecular ion, would lower the index most along its bonds, and can halve the birefringence.", "The remaining notes are on the crystal's structure and ground state.", "The gap in r²SCAN is typically 20 to 30% too narrow, by our tests."], "values": {"refractive_index_at_long_wavelengths": 1.83, "electronic_permittivity": 3.33, "refractive_index_at_589_nm": 1.86, "refractive_index_at_589_nm_by_polarisation": {"along a": 1.68, "along b": 2.17, "along c": 1.69}, "birefringence_at_long_wavelengths": 0.442, "birefringence_at_589_nm": 0.484, "abbe_number": 35, "onset_of_direct_absorption_at_1_per_μm_eV": 6.0, "onset_above_band_gap_eV": 0.23, "onset_of_direct_absorption_at_10_per_μm_eV": 6.26, "direct_absorption_at_589_nm_per_μm": 0, "efficiency_of_an_ideal_solar_cell_0.5_μm_thick_by_direct_absorption_percent": 0.0}, "structure": {"cell": {"a": 5.469, "b": 13.925, "c": 4.85}, "sites": [["Si", "8b", 0.0971, 0.2023, 0], ["C", "4a", 0, 0, 0.0488], ["N", "8b", 0.0289, 0.0856, 0.0552], ["N", "8b", 0.1257, 0.2281, 0.6544]], "relaxed_in": "r²SCAN", "starting_structure": "a calculated one from the Materials Project"}, "ground_state": {"method": "r²SCAN", "program": "dft", "energy_above_hull_meV_per_atom": 85, "magnetic_order": "none"}, "notes_on_the_results": {"notes": ["Every transition is moved up by 0.86 eV, which makes the least direct gap 5.82 eV, as in HSE06. The band gap in HSE06 is 5.77 eV, and without phonons nothing is absorbed between the two.", "The transition across r²SCAN's least direct gap, at Γ, is forbidden or nearly so: its Kane energy 2|p|²/m is under 0.01 eV. The first transition at that point whose mean Kane energy is 1 eV or more lies 0.54 eV higher.", "Some polarisation reaches 1 per μm at 5.91 eV, and at 6.22 eV all of them do, a spread of 0.31 eV. By axis, it is first reached at 6.16 eV along a, 5.91 eV along b and 6.22 eV along c.", "Up to 13 eV, the mean ε₂, smoothed, has peaks of 6.6 at 6.6 eV, 4.6 at 8.0 eV and 3.1 at 10.4 eV.", "The onsets share the error of HSE06's gap. In our tests on crystals other than halides to which it gave 4 to 6 eV, HSE06 missed 14 measured band gaps by 0.4 eV on average, nearly always too narrow, and 28 edges of absorption by as much, either way."]}, "run_times": {"this_property": ["HSE06 single point with band energies (14 atoms, 36 k-points, bands at 2 k-points): 41 s on 16 vCPUs (Intel Xeon).", "r²SCAN single point with independent-particle optics, 2 runs (14 atoms, 100 k-points): 8 s (1 k-point for the optics, 27 empty bands) and 60 s (41 empty bands) on 4 vCPUs (AMD EPYC).", "Together these used 15 vCPU-minutes."]}}